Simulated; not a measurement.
{"formula": "La4Hf3O12", "space_group": "P-1", "property": "refractive index and optical absorption", "method": {"name": "r²SCAN by independent particles, moved to HSE06's gap, without excitons, local fields, phonons or spin–orbit coupling", "program": "dft", "known_error": "In our tests on 54 crystals with direct gaps over 1.2 eV, it missed the refractive index measured below the gap by 3% on average, while Abbe numbers were about a quarter too high, and absorption near the edge was often only half the measured."}, "notes": ["r²SCAN misplaces the f levels of La, so the transitions from or to them are unreliable.", "The remaining notes are on the crystal's structure and ground state.", "The gap in r²SCAN is typically 20 to 30% too narrow, by our tests."], "values": {"refractive_index_at_long_wavelengths": 2.01, "electronic_permittivity": 4.04, "refractive_index_at_589_nm": 2.04, "refractive_index_at_589_nm_by_polarisation": {"at 49° from b": 2.02, "at 42° from c": 2.05, "at 47° from b": 2.06}, "birefringence_at_long_wavelengths": 0.034, "birefringence_at_589_nm": 0.036, "abbe_number": 43, "onset_of_direct_absorption_at_1_per_μm_eV": 5.65, "onset_above_band_gap_eV": 0.38, "onset_of_direct_absorption_at_10_per_μm_eV": 6.24, "direct_absorption_at_589_nm_per_μm": 0, "efficiency_of_an_ideal_solar_cell_0.5_μm_thick_by_direct_absorption_percent": 0.0}, "structure": {"cell": {"a": 6.576, "b": 6.736, "c": 13.08, "alpha": 98.79, "beta": 98.36, "gamma": 99.41}, "sites": [["La", "2i", 0.1232, 0.1275, 0.3977], ["La", "2i", 0.1896, 0.3893, 0.6824], ["La", "2i", 0.2161, 0.3931, 0.1798], ["La", "2i", 0.3493, 0.7058, 0.9565], ["Hf", "2i", 0.1059, 0.1371, 0.9021], ["Hf", "2i", 0.3533, 0.6646, 0.451], ["Hf", "2i", 0.4827, 0.9887, 0.7458], ["O", "2i", 0.0501, 0.8431, 0.9581], ["O", "2i", 0.0533, 0.399, 0.8465], ["O", "2i", 0.1026, 0.8133, 0.4628], ["O", "2i", 0.1142, 0.4459, 0.3472], ["O", "2i", 0.1755, 0.0528, 0.7288], ["O", "2i", 0.2041, 0.0186, 0.2017], ["O", "2i", 0.3092, 0.3778, 0.0161], ["O", "2i", 0.3366, 0.4185, 0.5303], ["O", "2i", 0.4109, 0.0664, 0.9002], ["O", "2i", 0.4228, 0.6905, 0.7806], ["O", "2i", 0.4408, 0.7239, 0.3068], ["O", "2i", 0.4962, 0.8611, 0.5935]], "relaxed_in": "r²SCAN", "starting_structure": "a guess, made by putting other elements into another crystal's structure, and relaxing or resizing it with learned potentials"}, "ground_state": {"method": "r²SCAN", "program": "dft", "energy_above_hull_meV_per_atom": 87, "magnetic_order": "none"}, "notes_on_the_results": {"notes": ["Every transition is moved up by 1.07 eV, which makes the least direct gap 5.38 eV, as in HSE06. The band gap in HSE06 is 5.27 eV, and without phonons nothing is absorbed between the two.", "The transition across r²SCAN's least direct gap, at Γ, is weak: its Kane energy 2|p|²/m is 0.07 eV, as a mean over polarisations. The first transition at that point whose mean Kane energy is 1 eV or more lies 1.32 eV higher.", "Some polarisation reaches 1 per μm at 5.52 eV, and at 5.76 eV all of them do, a spread of 0.24 eV. The first polarisation lies at 50° from c and the last at 27° from b, 86° apart.", "Up to 12 eV, the mean ε₂, smoothed by 0.1 eV, has peaks of 5.5 at 7.5 eV and 5.8 at 10.4 eV.", "The onsets share the error of HSE06's gap. In our tests on crystals other than halides to which it gave 4 to 6 eV, HSE06 missed 14 measured band gaps by 0.4 eV on average, nearly always too narrow, and 28 edges of absorption by as much, either way."]}, "run_times": {"this_property": ["HSE06 single point with band energies (38 atoms, 12 k-points, bands at 8 k-points): 65 s on 16 vCPUs (AMD EPYC).", "r²SCAN single point with independent-particle optics (38 atoms, 36 k-points, 437 bands, k·p interpolation between the k-points): 2.6 min on 16 vCPUs (AMD EPYC).", "r²SCAN single point with independent-particle optics (38 atoms, 36 k-points, 1 k-point for the optics, 193 empty bands): 44 s on 16 vCPUs (AMD EPYC).", "Together these used 71 vCPU-minutes."]}}